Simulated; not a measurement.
{"formula": "Rb3Mo2Cl9", "space_group": "P6_3/mmc", "property": "electronic permittivity and Born charges", "method": {"name": "HSE06 perturbation theory, with the ions held, on the structure from r²SCAN+U+rVV10 (U = 2.7 eV on Mo), in its magnetic order and averaged over that order's domains", "program": "dft", "known_error": "In our tests of HSE06 on 15 magnetic insulators, beside four in which it gave no value or didn't finish, the electronic permittivity was typically 6% from the measured one, and no crystal's mean error was much over 10%, except in two compounds of Eu, whose values were 20 and 51% too high, but no tested crystal had a moment on a 4d or 5d metal."}, "notes": ["The indices and the reflectance, at normal incidence, hold well below the gap and above the vibrations, and the polarisability is by Clausius and Mossotti's relation. A single permittivity is a mean over directions, and the single index and the reflectance follow from the mean electronic permittivity. The principal indices are listed lowest first, and the birefringence is their spread.", "Tensors have x along a and y in the plane of a and b, and a Born tensor is that of the atom at its site's listed position, with a row for each direction of the field. An element's sites are numbered in the structure's order.", "The structure's stability wasn't tested in HSE06.", "The remaining notes are on the crystal's structure and ground state.", "r²SCAN+U+rVV10 can choose the wrong magnetic order, or give one to a crystal that really has none."], "caution": "Some of these results are doubtful; see the notes after them.", "structure": {"cell": {"a": 7.033, "c": 17.808}, "sites": [["Rb", "2b", 0, 0, 0.25], ["Rb", "4f", "1/3", "2/3", 0.0692], ["Mo", "4f", "1/3", "2/3", 0.6617], ["Cl", "6h", 0.5024, 1.0048, 0.25], ["Cl", "12k", 0.1689, 0.3378, 0.5875]], "relaxed_in": "r²SCAN+U+rVV10 (U = 2.7 eV on Mo)", "starting_structure": "a measured one from the Crystallography Open Database"}, "values": {"electronic_permittivity": 3.03, "refractive_index": 1.74, "principal_refractive_indices": [1.71, 1.71, 1.802], "birefringence": 0.092, "reflectance_below_the_gap": 0.073, "electronic_polarisability_Å3_per_formula_unit": 36.8, "electronic_permittivity_tensor": [[2.92, 0, 0], [0, 2.92, 0], [0, 0, 3.25]], "born_charges_e": [{"site": "Rb1", "mean": 1.23, "tensor": [[1.35, 0, 0], [0, 1.35, 0], [0, 0, 0.99]]}, {"site": "Rb2", "mean": 1.33, "tensor": [[1.27, 0, 0], [0, 1.27, 0], [0, 0, 1.45]]}, {"site": "Mo", "mean": 2.39, "tensor": [[2.18, 0, 0], [0, 2.18, 0], [0, 0, 2.81]]}, {"site": "Cl1", "mean": -0.93, "tensor": [[-0.44, 0, 0], [0, -1.3, 0], [0, 0, -1.05]]}, {"site": "Cl2", "mean": -0.98, "tensor": [[-0.63, 0, 0], [0, -1.25, -0.42], [0, -0.5, -1.06]]}]}, "ground_state": {"method": "r²SCAN+U+rVV10", "program": "dft", "energy_above_hull_meV_per_atom": 0, "magnetic_order": "antiferromagnetic"}, "notes_on_the_results": {"notes": ["Those differ slightly, which adds to the error of any difference between the runs, and can by itself fail a check.", "The field's k-mesh was a little too coarse. So HSE06's response is corrected by half of the change that PBEsol+U shows from that mesh to a converged one, since HSE06's electronic permittivity changed by about that share in our tests. Uncorrected, the mean electronic permittivity is 3.01.", "The remaining notes are on the crystal's structure and ground state.", "A U works against bonds between atoms of Mo or W, and favours moments in their place. In this crystal, atoms of Mo or W have moments, and their polyhedra share edges or faces. Not all such neighbours really bond. But if these do, their moments, their couplings and the gap may be false, and a form with shorter bonds may be more stable.", "The gap in r²SCAN+U+rVV10 may be too narrow, but a U on Mo or W can also open a gap in a crystal that is really a metal."]}, "run_times": {"this_property": ["HSE06 single point (56 atoms, 2 k-points, spin-polarised): 47 s on 16 vCPUs (AMD EPYC).", "HSE06 DFPT permittivity and Born charges with their ground state (56 atoms, 2 k-points, spin-polarised): 90 min on 32 vCPUs (AMD EPYC).", "PBEsol+U single point, 2 runs (56 atoms, spin-polarised): 18 s (8 k-points) and 30 s (36 k-points) on 16 vCPUs (AMD EPYC).", "PBEsol+U single point with band energies, 2 runs (56 atoms, 36 k-points, spin-polarised): 83 s (bands at 29 k-points) and 86 s (bands at 28 k-points) on 16 vCPUs (AMD EPYC).", "PBEsol+U DFPT permittivity and Born charges with their ground state (56 atoms, 2 k-points, spin-polarised): 5.3 min on 16 vCPUs (AMD EPYC).", "PBEsol+U DFPT permittivity and Born charges with their ground state (56 atoms, 8 k-points, further k-points of its own for the field's response, spin-polarised): 3.4 min on 16 vCPUs (AMD EPYC).", "Together these used 52 vCPU-hours."]}}